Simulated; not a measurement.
{"formula": "PbCoHBP2O9", "space_group": "P-1", "property": "magnetic ground state among collinear orders", "method": {"name": "r²SCAN+U (U = 2.3 eV on Co)", "program": "dft", "known_error": "On oxides and halides with a U in our tests, it told rightly whether a magnet has a net moment or is an antiferromagnet in 158 of 184, missed measured ordered moments by 0.3 μB on average, and gave an order to 10 of 11 that really have none. Its competing phases and elements may have used any of our builds. Put on one zero, their energies agreed within 0.13 meV per atom in nine of ten, but about one magnetic run in fifty ended in another state."}, "notes": ["The moments are spins alone, and a site's is that within a sphere whose radius is about 0.4 of its atom's shortest bond.", "The values with spin–orbit coupling rest on a further run, with no atom moved and the spins started along c. All the others leave it out.", "In our tests on oxides, the gap in r²SCAN with a U missed measured ones by 0.5 eV on average, and was about as often too wide as too narrow."], "caution": "Some of these results are doubtful; see the notes after them.", "structure": {"cell": {"a": 5.222, "b": 7.888, "c": 8.401, "alpha": 89.96, "beta": 79.35, "gamma": 87.74}, "sites": [["Pb", "2i", 0.2312, 0.3046, 0.0808], ["Co", "2i", 0.2311, 0.8016, 0.1977], ["H", "2i", 0.0227, 0.8333, 0.5006], ["B", "2i", 0.3749, 0.7457, 0.5453], ["P", "2i", 0.2724, 0.9352, 0.819], ["P", "2i", 0.3067, 0.4306, 0.7044], ["O", "2i", 0.0114, 0.0301, 0.1998], ["O", "2i", 0.0595, 0.3734, 0.8144], ["O", "2i", 0.1993, 0.815, 0.4429], ["O", "2i", 0.2346, 0.6082, 0.6425], ["O", "2i", 0.2782, 0.7898, 0.942], ["O", "2i", 0.377, 0.3117, 0.554], ["O", "2i", 0.4003, 0.093, 0.8659], ["O", "2i", 0.444, 0.8715, 0.656], ["O", "2i", 0.4708, 0.5676, 0.2006]], "relaxed_in": "r²SCAN+U (U = 2.3 eV on Co)", "starting_structure": "a measured one from the Crystallography Open Database"}, "values": {"magnetic_order": "antiferromagnetic", "kind_of_order_is_decided_in_this_method": true, "net_moment_μB_per_formula_unit": 0.0, "site_moments_μB": {"Co": [2.63, -2.63]}, "with_spin_orbit": {"sizes_of_spin_moments_μB": {"Co": 2.63}}, "without_it_on_the_same_k_points": {"sizes_of_spin_moments_μB": {"Co": 2.63}}, "list_of_orders": [{"order": "spins opposed in none of the Co–Co pairs at 5.09 Å, all at 5.22 Å, all at 6.03 Å and all at 6.09 Å", "energy_meV_per_magnetic_atom": -0.6}, {"order": "the ground state's order (spins opposed in all of the Co–Co pairs at 5.09 Å, none at 5.22 Å, all at 6.03 Å and all at 6.09 Å)", "energy_meV_per_magnetic_atom": -0.6}, {"order": "spins opposed in none of the Co–Co pairs at 5.09 Å, all at 5.22 Å, none at 6.03 Å and none at 6.09 Å", "energy_meV_per_magnetic_atom": -0.6}, {"order": "spins opposed in all of the Co–Co pairs at 5.09 Å, none at 5.22 Å, none at 6.03 Å and none at 6.09 Å", "energy_meV_per_magnetic_atom": -0.6}, {"order": "parallel spins", "energy_meV_per_magnetic_atom": 0}]}, "ground_state": {"method": "r²SCAN+U", "program": "dft", "energy_above_hull_meV_per_atom": 0}, "notes_on_the_results": {"notes": ["By their coarse meshes of k-points, the list's energies can be several meV off.", "The lowest orders that were compared lie within 1 meV per magnetic atom of each other, so in this method the crystal would order only below about 10 K, if at all, unless other pairs of spins couple more strongly.", "Spins are opposed in all of the Co–Co pairs at 5.09 Å and in none at 5.22 Å. The spins form alternating (001) layers, 3.3 to 5.0 Å apart.", "This is the lowest state found from 17 collinear starts. The list's distances and energies, per Co, are from rougher runs with fewer k-points, on the structure relaxed from parallel spins. With the full k-points, and relaxed only where that promised a gain, this state lies 0.6 meV per Co below parallel spins. Relaxing this order promised next to no gain, so its structure is the one to which the parallel start relaxed. The list leaves out further states, from −0.6 up.", "The electrons with a U may settle in several states, and this is the lowest that a search found in this cell."]}}